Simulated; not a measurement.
{"formula": "HfPdSn", "space_group": "F-43m", "property": "relaxed structure and ground state", "method": {"name": "PBE", "program": "VASP 6.6.1", "in_general": "The crystal is relaxed with density functional theory in VASP, a plane-wave PAW code, using PBE, a GGA functional, with spin. DFT starts from a learned potential's guess (PET-MAD or PET-OMat) where that lies near the starting structure, and from the starting structure too where the guess goes far. A few collinear magnetic orders are tried wherever a moment survives, and the relaxation keeps the starting symmetry unless such an order lowers it. All this is at 0 K, for perfectly ordered crystals, without zero-point energy, spin–orbit coupling, a Hubbard U or long-range dispersion forces. VASP gives the energies, forces and stresses, and our own optimiser moves the atoms and the cell, with the stress corrected for the finite cutoff."}, "values": {"volume_Å3_per_atom": 21.43, "density_g_per_cm3": 10.42, "formation_energy_eV_per_atom": -0.706, "band_gap_eV": 0.38, "least_direct_gap_eV": 1.27, "magnetic_order": "none"}, "structure": {"cell": {"a": 6.359}, "sites": [["Hf", "4a", 0, 0, 0], ["Pd", "4c", 0.25, 0.25, 0.25], ["Sn", "4b", 0.5, 0.5, 0.5]], "relaxed_in": "PBE", "starting_structure": "a measured one from the Crystallography Open Database", "before_relaxation": {"space_group": "F-43m", "cell": {"a": 6.299}, "sites": [["Hf", "4a", 0, 0, 0], ["Pd", "4c", 0.25, 0.25, 0.25], ["Sn", "4b", 0.5, 0.5, 0.5]]}}, "measured": ["Measured at an unlisted temperature: a = 6.299 Å (Marazza et al., Journal of the Less-Common Metals 39, 341, 1975; COD 1527754). The relaxed volume is 2.9% larger."], "notes_on_the_results": {"notes": ["Relaxed HfPdSn: space group F-43m, 3 atoms in the primitive cell, 21.43 Å³ per atom, 10.42 g/cm³", "Neighbours: Hf has 4 Pd at 2.75 Å and 6 Sn at 3.18 Å. Pd has 4 Hf at 2.75 Å and 4 Sn at 2.75 Å. Sn has 4 Pd at 2.75 Å and 6 Hf at 3.18 Å.", "Formation energy: −0.706 eV per atom, from hcp Hf (space group P6_3/mmc), fcc Pd (space group Fm-3m, ferromagnetic in PBE, unlike the real metal) and grey Sn (space group Fd-3m).", "Magnetism: no moments survive from a start with parallel spins.", "Band gap (PBE): 0.38 eV, indirect, from Γ to X. The least direct gap is 1.27 eV, at X."]}, "run_times": {"this_calculation": ["VASP, PBE single point, 3 runs (3 atoms): from 13 s (4×4×4 k-mesh, spin-polarised, light settings) to 15 s (7×7×7 k-mesh) on 16 vCPUs (AMD EPYC), summing to 43 s.", "The learned potential PET-OMat, finite-difference Hessian to precondition DFT's relaxation (3 atoms): 8 s on 4 vCPUs (AMD EPYC).", "VASP, PBE relaxation (3 atoms, 6×6×6 k-mesh, 2 steps): 24 s on 16 vCPUs (AMD EPYC).", "VASP, PBE single point with band energies (3 atoms, 7×7×7 k-mesh, bands at 96 k-points): 23 s on 16 vCPUs (AMD EPYC).", "Together these used 25 vCPU-minutes."]}}